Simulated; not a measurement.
{"material": "amorphous Si₅₁B₂₇Na₂₂ oxide", "nominal_atomic_percent": {"B": 10.65, "Na": 8.68, "O": 60.55, "Si": 20.12}, "how_its_cells_were_made": "The learned potential PET-MAD-S 1.6 cooled 6 melts of about 100 atoms (starting temperature 3900 to 4500 K) at 110 to 120 K/ps, with its pressure corrected to DFT's, to 45% of their starting temperature, and then to 300 K in a few ps. VASP, in r²SCAN+rVV10 without spin, then relaxed each glass's atoms and volume at 0 K. Springs kept the hot anions from pairing. So fast a quench leaves more disorder than a real glass has, and the composition may really crystallise or unmix.", "caution": "Some of these results are doubtful; see the notes after them.", "cells": 6, "density": {"method": "The volume that VASP's r²SCAN+rVV10 gave after the learned potential's quench.", "known_error": "It was 4% from the measured density (root mean square) in 45 oxide glasses and dense films.", "g_per_cm3": 2.24}, "thermal_conductivity": {"method": "Calculated by the harmonic theory of Allen and Feldman, in r²SCAN+rVV10 without spin, by our plane-wave PAW DFT code. That relaxed each cell's atoms again at its volume, to 0.003 eV/Å, and found its force constants by perturbation theory, at 500 eV and Γ. They were interpolated to 4×4×4 wavevectors, with the long-ranged forces of the Born charges. A mode's diffusivity sums its couplings to the others by the heat flux, and we gave that sum's delta function a Gaussian's standard deviation of 1.5 meV, which is four spacings of the lower half of the modes. The modes have Bose–Einstein statistics, and the structure is frozen at every temperature. Anharmonicity, the long free paths of sound waves, any electrons' heat and a film's interfaces are left out.", "known_error": "It usually reads low, and it failed its check on films. For about 55 bulk oxide glasses at room temperature, it gave a median 0.8 of the measured value, and 0.65 to 1.1 for eight in ten. About a quarter of those were measured as diffusivities, which we multiplied by our own heat capacities. For 19 oxide and nitride films the median was 0.8 too, but that range was 0.5 to 1.6, and it predicted the changes between one laboratory's films no better than assuming none. In–Zn and In–Ga–Zn oxides read 0.45 to 0.75, and no oxide of Hf or Zr could be checked. Other temperatures are nearly unchecked, and the cold values can be much lower still, as Si₃N₄'s was at 100 K.", "numerical_tests": "In tests on three to fourteen oxide cells each, other k-points, a higher cutoff or HSE06 moved the value at 300 K by under 2%. Twice the atoms moved Al₂O₃'s by 2%, and SiO₂'s by −1 ± 8%. VASP's force constants, with our own sum, agreed within 3% in two cells.", "cautions": ["Some of these results are doubtful; see the notes after them."], "at_300_k_w_per_m_k": 0.765, "its_standard_error_over_the_cells": 0.02, "by_cell_at_300_k_w_per_m_k": {"1": 0.82, "2": 0.784, "3": 0.794, "4": 0.67, "5": 0.754, "6": 0.771}, "thermal_diffusivity_at_300_k_mm2_per_s": 0.42, "by_temperature_w_per_m_k": {"100 K": 0.405, "150 K": 0.543, "200 K": 0.64, "250 K": 0.711, "300 K": 0.765, "400 K": 0.841, "500 K": 0.89, "600 K": 0.923}, "notes_on_the_results": {"cautions": ["In cells 2 and 3, some interpolated modes away from Γ are imaginary, and are left out."]}}, "minimum_thermal_conductivity": {"method": "Cahill and Pohl's formula, for comparison, with the speeds of sound from Voigt's averages of VASP's r²SCAN+rVV10 elastic constants. For those a learned potential proposed how the ions follow a strain.", "known_error": "For about 75 oxides and nitrides, the value at 300 K was a median 1.0 times the measured one, and 0.7 to 1.6 for eight in ten. Such cells' Young's moduli average about a fifth under the measured ones, so the speeds are probably a tenth low.", "longitudinal_and_transverse_speeds_km_per_s": [5.22, 3.07], "at_300_k_w_per_m_k": 0.98, "at_high_temperature_w_per_m_k": 1.1}, "thermodynamics": {"method": "Our harmonic sums over the same r²SCAN+rVV10 modes of our DFT code, at constant volume.", "known_error": "They weren't checked against measurements. They leave out anharmonicity, expansion, the glass transition and the configurational entropy.", "heat_capacity_j_per_g_k": {"100 K": 0.332, "150 K": 0.487, "200 K": 0.616, "250 K": 0.723, "300 K": 0.814, "400 K": 0.955, "500 K": 1.05, "600 K": 1.12}, "vibrational_entropy_at_300_k_j_per_k_and_mole_of_atoms": 15.8, "zero_point_energy_mev_per_atom": 104.0}, "vibrations": {"method": "Our sums over the same harmonic r²SCAN+rVV10 modes and Allen–Feldman diffusivities of our DFT code, with the cells pooled. A participation ratio is 1 where all atoms share a mode's energy equally.", "known_error": "They weren't checked against measurements. In four cells of various glasses, VASP's wavenumbers agreed within about 5 cm⁻¹ (root mean square). So small a cell describes the lowest band poorly, and overstates a localised mode's participation ratio.", "columns": ["per cent of the modes", "their mean diffusivity in mm²/s", "per cent of the conductivity at 300 K", "their mean participation ratio at Γ", "per cent of the infrared intensity at Γ, by the Born charges of every cell"], "by_wavenumber_per_cm": {"0 to 100": [8.6, 0.677, 22.7, 0.32, 0.4], "100 to 200": [13.8, 0.527, 27.5, 0.34, 1.1], "200 to 300": [11.6, 0.439, 17.9, 0.37, 1.4], "300 to 400": [10.9, 0.386, 13.2, 0.42, 3.0], "400 to 500": [9.7, 0.313, 8.3, 0.41, 6.4], "500 to 600": [5.9, 0.217, 3.0, 0.32, 3.4], "600 to 700": [6.0, 0.229, 2.5, 0.24, 3.1], "700 to 800": [5.8, 0.256, 2.2, 0.27, 4.0], "800 to 900": [4.3, 0.119, 0.6, 0.17, 4.8], "900 to 1000": [4.4, 0.09, 0.3, 0.11, 13.2], "1000 to 1100": [6.6, 0.176, 0.8, 0.17, 25.3], "1100 to 1200": [6.2, 0.235, 0.7, 0.18, 11.9], "1200 to 1300": [1.6, 0.117, 0.1, 0.07, 4.4], "1300 to 1400": [1.8, 0.147, 0.1, 0.06, 8.4], "1400 to 1500": [1.9, 0.146, 0.1, 0.05, 6.9], "1500 to 1600": [0.7, 0.064, 0.0, 0.02, 1.9], "2000 to 2100": [0.1, 0.015, 0.0, 0.02, 0.4]}}, "dielectric_response": {"method": "Perturbation theory in r²SCAN+rVV10 by our DFT code, on a shifted 2×2×2 mesh, with the ions' part from the harmonic modes at Γ. One soft mode can dominate that part in a cell, so these are medians over every cell.", "known_error": "These weren't themselves checked against measurements. In 356 oxide cells both constants were a median 2% above those of a method in VASP, whose static constant erred by about 25% against measured oxides. That one was 1.6 to 1.8 times too high for five of nine films with much La or Zr, and only 0.4 to 0.6 of the four highest measured constants, those of Nb₂O₅, SrTa₂O₆, LaLuO₃ and a bismuth borate.", "electronic_dielectric_constant": 2.2, "static_dielectric_constant": 5.02, "mean_born_charges_e": {"B": 2.18, "Na": 1.08, "O": -1.59, "Si": 3.16}}, "notes_on_the_results": {"caution": ["In these cells, as last relaxed in r²SCAN+rVV10 by our DFT code, boron has only two neighbours within 2 Å at 2 of 64 sites. The learned potential's fast quench often leaves such atoms, which a real glass needn't have. In r²SCAN+rVV10, cells with them typically have a harmonic mode at 1,800 to 2,100 cm⁻¹, which cells without them lack."]}, "run_times": ["r²SCAN+rVV10 relaxation, perturbation theory with a field and Allen–Feldman sums in our DFT code, 6 runs (97 to 101 atoms): 373 to 524 s each on 16 vCPUs (AMD EPYC)."]}